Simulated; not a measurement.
{"formula": "SrCuAuP", "space_group": "P4/nmm", "property": "optical response and colour of a metal", "method": {"name": "r²SCAN", "program": "dft", "known_error": "In our tests on 21 metals, its reflectance near 633 nm missed the measured one by 4 percentage points in the median, but by 19 to 28 in copper, TiN and AuAl₂, and in an earlier test by 38 in VN."}, "notes": ["The spectrum is that of independent particles, without local fields or spin–orbit coupling. The free electrons' damping isn't calculated, but taken as 0.1 eV. The transitions between bands are smeared by 0.1 eV, and their lifetimes, which would smooth peaks and dips, are left out.", "A reflectance is a flat surface's at normal incidence, and the colour is that of its mirror reflection in daylight. They and ε are means over polarisations. The film is free-standing and has that mean ε, and the sunlight is AM1.5G. The sphere is far smaller than the wavelength, and a value for a range is a mean over photon energy. The dip is the lowest clear local minimum from 390 to 750 nm, and its place is only rough.", "r²SCAN puts the filled d bands of Cu and Au too high, so any transitions from them begin too low, in a true metal by some tenths of an eV.", "The lowest plasmon is taken as the first energy at which ε₁ rises through zero with an ε₂ under 2, or under 5 if that zero is sharp. The strongest peak of energy loss can lie far higher."], "structure": {"origin_choice": 2, "cell": {"a": 3.903, "c": 10.8}, "sites": [["Sr", "2c", 0.25, 0.25, 0.2507], ["Cu", "2a", 0.75, 0.25, 0], ["Au", "2b", 0.75, 0.25, 0.5], ["P", "2c", 0.25, 0.25, 0.8755]], "relaxed_in": "r²SCAN", "starting_structure": "a calculated one from the Alexandria database"}, "values": {"unscreened_plasma_energy_of_free_electrons_eV": 4.49, "least_unscreened_plasma_energy_over_polarisations_eV": 1.58, "polarisation_of_plasmon_and_onset": "across c", "lowest_plasmon_eV": 6.99, "interband_onset_eV": null, "reflectance_percent": {"450 nm": 31, "550 nm": 37, "633 nm": 50, "650 nm": 50}, "permittivity_at_633_nm": {"ε1": -1.1, "ε2": 7.7}, "dip_in_reflectance": {"wavelength_nm": 410, "reflectance_percent": 27}, "interband_ε2": {"0.5 eV": 33, "0.75 eV": 19, "1 eV": 11, "1.25 eV": 11, "1.5 eV": 10, "2 eV": 7.3, "3 eV": 5.6, "5 eV": 6.5}, "plasmonic_quality_−ε1/ε2_at_633_nm": 0.14, "colour_CIELAB": {"L*": 68, "a*": 9, "b*": 11, "C*": 14}, "sunlight_absorbed_by_an_opaque_piece_percent": 48, "daylight_through_a_10_nm_film_percent": 52, "width_of_hyperbolic_range_eV": 0.18, "absorption_of_a_small_sphere_in_water_um2_per_um3": {"400 to 700 nm": 26, "700 to 1350 nm": 8.6}, "mean_interband_ε2_from_800_to_2500_nm": 16}, "ground_state": {"method": "r²SCAN", "program": "dft", "energy_above_hull_meV_per_atom": 96, "magnetic_order": "none"}, "notes_on_the_results": {"notes": ["The free electrons' plasma energy is 4.49 eV (5.4 across c and 1.6 along c). The plasmon is given for light polarised across c, where the crystal conducts best. That polarisation's ε₁ first rises through zero at 2.36 eV, but with an ε₂ of 5.2 that is too damped to count as a plasmon. The lowest zero that is sharp, or has little loss, is the plasmon at 6.99 eV. By axis, the lowest plasmons are: 6.99 eV (a zero at 2.36 eV is too damped) across c and none under 8 eV (a zero at 0.37 eV is too damped) along c.", "Up to 8 eV, the mean ε₂ of the transitions between bands has a local peak of 8.8 at 4.3 eV. For light polarised across c, the ε₂ of the transitions between bands is already over 1 at 0.3 eV, the lowest energy that is looked at, so no onset is given. A clear window, in which it stays under 1 just above the plasmon, is looked for only where the plasmon lies under 5 eV.", "At 633 nm, by axis, ε is −5.1 + 6.7i across c and 7.0 + 9.5i along c. Depending on the polarisation, it reflects 57% across c and 35% along c, a contrast of 22 points.", "Between 0.5 and 5 eV, a small sphere of it in water absorbs with its most prominent peak at 2.15 eV, where its cross-section for each volume is 32 μm² per μm³ and ε is −2.3 + 5.3i for the polarisation that absorbs most. By 5 eV that cross-section has risen further, to 56. The sphere's plasmon needs ε₁ near −3.5 and a small ε₂.", "From 0.90 eV to 1.08 eV the crystal is hyperbolic: ε₁ is negative for one polarisation and positive for another, and in both larger in size than ε₂. The loss matters least at 1.00 eV, where ε is −30 + 13i across c and 13 + 11i along c. Its lower end is set by the positive ε₁, and just beyond it ε is 11 + 11i along c. Its upper end is set by the positive ε₁, and just beyond it ε is 14 + 14i along c."]}, "run_times": {"this_property": ["r²SCAN single point with independent-particle optics (8 atoms, 384 k-points, 192-point k-mesh for the optics, 112 bands, k·p interpolation between the k-points): 35 s on 4 vCPUs (AMD EPYC)."]}}